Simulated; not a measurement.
{"material": "amorphous SiO₂/largely crystalline HfO₂ with an oxide layer of 50% Ag and 50% Sr, at 10.9×10¹⁴ cations/cm²", "family": "thinner and thicker dipole layers between amorphous silica and largely crystalline hafnia", "design": {"dopant": "Ag", "codopant": "Sr", "share": 50, "cations": 12}, "added_cations_1e14_per_cm2": {"Ag": 5.44, "Sr": 5.44}, "method": "Learned potentials made this structure. NEP89 quenched the two films, and PET-MAD relaxed them, and then, with every mass set to 25 u, melted the middle of the stack at 5000 K, held it at 3200 K for 4.5 ps, cooled it to 1400 K in 9 ps and then to 100 K, and relaxed it. r²SCAN at 500 eV (PAW, Γ point, dipole correction) then relaxed it for up to 12 steps, towards 0.12 eV/Å. Atoms tagged 0 stayed where the potentials put them, and those tagged 2 moved as one body. The undoped stacks' and crystalline oxides' values were calculated beforehand in the DFT code, with the same PAW files. A threshold shift is the vacuum step of a blank, which is the same stack with a layer of HfO₂, less this stack's. The blank's layer has as many cations as this one. What HSE06 adds to the blank is taken from a blank with eight. No cell was tested for whether bonds still join the silica to the hafnia.", "check_against_measurements": "At this dose the method failed its check. With La, Al and Y, mean shifts from the blank were 0.37 V off, where predicting no shift gives 0.29, though the three came out in the measured order. From the stack with no layer, which wasn't the check's zero, they were 0.20 V off. The measured values were interpolated or scaled from other doses, and the other elements and quantities are unchecked at this one. No measured shift was compared for Ag. Measured with Sr alone, in other stacks: the most negative of five caps of unknown dose (Kirsch et al., Applied Physics Letters, 2008), whose shifts were 0.25 to 0.6 V in size (Sivasubramani et al., VLSI Symposium 2007).", "limits": "There is no silicon channel, gate metal or fixed charge, and the layer was put at the interface by hand. The potentials have no explicit long-range electrostatics. PET-MAD's energies favour large dipoles more than r²SCAN's do, so it probably exaggerates differences between layers. The slab's free faces can set its gap. The melt's height is fixed by an assumed volume for each oxide, which the added thickness mostly repeats.", "note": "This is one small glass. Its step scatters from glass to glass by 0.6 to 1.2 V, depending on the layer, so only the mean of many is a prediction. A state's shares are as the DFT code divides it among the atoms, and another division would give other shares.", "zero_of_the_shifts": "The blank only adds HfO₂ to HfO₂, which should shift nothing, yet its vacuum step lies 0.41 ± 0.05 V from that of the stack with no layer, for an unknown cause. So the zero of these shifts is unsure by about that much, and those from the blank were mostly more negative than the measured ones.", "threshold_shift_of_all_cells_V": {"mean": -1.502, "standard_error": 0.084, "cells": 121, "mean_from_the_stack_with_no_layer": -1.075}, "r2SCAN": {"vacuum_step_hafnia_less_silica_eV": -0.832, "slab_gap_eV": 2.49, "highest_filled_state_shares": {"Si": 0.0, "O": 0.46, "Hf": 0.02, "Sr": 0.01, "Ag": 0.51}, "lowest_empty_state_shares": {"Si": 0.03, "O": 0.46, "Hf": 0.03, "Sr": 0.03, "Ag": 0.45}, "threshold_shift_V": 0.127, "largest_force_left_eV_per_angstrom": 0.085, "dopants": {"Ag": {"effective_coordination_number": 2.72, "oxygen_bond_angstrom": 2.242, "share_of_its_oxygens_on_Si": 0.5, "share_of_its_oxygens_on_Hf": 0.5}, "Sr": {"effective_coordination_number": 5.77, "oxygen_bond_angstrom": 2.552, "share_of_its_oxygens_on_Si": 0.32, "share_of_its_oxygens_on_Hf": 0.74}}, "Si_O_Si_bridges": 44, "oxygens_on_one_Si": 8, "O_O_bonds": 0}, "structure_from_the_learned_potentials": {"cell_angstrom": [10.5, 10.5, 30.0], "elements": "Si Si O O Si O Si O O O O O Si O O O Si O O O O Si O O Si O O O O O Si O O O O O O Si O O Si O O O Si O O O O O O Si O Si O O O Si O Si Si O Si Si Si Si Si O Si O Si O O O O Hf O Hf O O Hf O O Hf Hf Hf O Hf Hf O Hf O O O O O O O O Hf Hf O O O Hf Hf O Hf O O O O O Hf O O Hf Hf O O O Hf O O O O O Hf O O O Hf Hf O O O O Hf Hf Hf O O O O Sr O Sr O Ag O Ag Sr Ag O O Ag O O Ag Ag O Sr Sr O Sr", "tags": "111011001010100101001111001110011000111011100111001000000111101000000110222122221111121121111222212122212212221121122211112111211122212211212121111111111111111111111", "positions_angstrom": [[9.29, 8.5, 11.436], [9.669, 3.55, 11.625], [9.394, 7.626, 10.076], [8.092, 8.083, 7.774], [0.148, 2.527, 9.053], [8.223, 7.961, 12.566], [3.524, 4.917, 7.8], [3.116, 3.634, 6.856], [1.933, 9.387, 10.409], [4.098, 6.416, 5.308], [4.105, 3.156, 11.386], [0.769, 2.7, 5.879], [1.72, 9.092, 12.033], [2.774, 8.664, 6.278], [2.64, 6.227, 7.441], [7.725, 1.536, 9.639], [5.498, 5.743, 5.94], [0.165, 3.549, 10.333], [1.29, 6.825, 5.352], [4.812, 10.078, 5.872], [4.284, 8.374, 10.242], [4.435, 4.524, 10.572], [0.211, 8.482, 12.162], [3.92, 0.446, 10.842], [6.309, 0.128, 6.066], [5.06, 5.32, 7.447], [4.804, 0.478, 15.941], [5.497, 7.916, 12.538], [3.391, 4.604, 9.356], [6.863, 2.955, 7.51], [2.055, 2.389, 6.835], [5.225, 1.98, 9.341], [2.769, 7.788, 12.351], [10.346, 6.828, 7.693], [1.585, 2.335, 8.393], [8.13, 5.674, 8.788], [2.025, 10.272, 12.987], [5.924, 1.654, 15.724], [6.041, 1.571, 11.983], [6.619, 6.899, 5.884], [8.896, 0.973, 10.566], [10.215, 1.078, 9.636], [6.925, 6.629, 10.855], [3.594, 10.123, 8.307], [2.75, 7.057, 6.047], [8.348, 4.427, 11.168], [5.986, 4.427, 10.058], [7.123, 1.1, 14.755], [6.418, 1.572, 5.307], [9.166, 7.465, 5.452], [5.203, 2.931, 15.042], [3.431, 10.082, 6.701], [10.021, 4.987, 5.942], [7.791, 7.989, 6.167], [2.642, 0.963, 6.337], [6.151, 4.342, 5.333], [6.517, 0.387, 7.651], [4.186, 7.493, 11.603], [8.703, 9.979, 11.1], [3.423, 9.739, 9.873], [4.882, 1.75, 10.923], [9.66, 3.036, 7.862], [7.371, 5.246, 10.156], [9.029, 7.041, 8.614], [10.364, 6.546, 6.082], [6.956, 3.012, 5.876], [6.589, 1.735, 8.537], [8.534, 3.008, 5.48], [9.867, 3.431, 6.287], [9.07, 2.016, 11.807], [6.896, 7.019, 12.424], [7.341, 9.453, 5.614], [5.914, 7.432, 24.687], [8.306, 9.181, 22.68], [3.106, 0.431, 24.634], [2.784, 5.779, 20.455], [5.585, 2.182, 22.876], [9.723, 0.428, 23.165], [5.913, 0.432, 24.687], [3.056, 9.182, 22.677], [7.53, 7.456, 17.8], [6.546, 2.116, 17.177], [1.772, 7.559, 20.732], [3.14, 2.272, 20.387], [0.369, 3.603, 15.034], [7.057, 9.181, 24.264], [4.042, 2.382, 18.732], [8.156, 1.868, 20.587], [4.472, 7.431, 23.16], [0.406, 5.773, 15.45], [3.2, 8.939, 20.631], [0.656, 1.678, 15.056], [7.016, 7.008, 20.168], [5.585, 5.681, 22.875], [3.056, 2.182, 22.678], [0.664, 0.428, 24.69], [3.056, 5.684, 22.678], [1.46, 1.416, 19.68], [8.354, 3.932, 24.639], [5.956, 5.282, 19.954], [1.809, 5.678, 24.265], [5.913, 3.932, 24.689], [0.334, 9.18, 22.877], [9.58, 7.129, 18.014], [7.059, 5.68, 24.265], [1.809, 2.179, 24.265], [1.089, 3.707, 17.294], [7.058, 2.18, 24.265], [0.664, 3.929, 24.693], [3.104, 3.931, 24.633], [7.102, 3.661, 19.968], [4.372, 7.388, 20.987], [8.306, 2.182, 22.681], [0.39, 5.734, 17.393], [8.992, 2.042, 18.698], [3.106, 7.432, 24.636], [9.721, 7.429, 23.165], [4.473, 3.932, 23.161], [3.96, 0.383, 20.927], [9.4, 0.303, 21.021], [9.576, 4.555, 18.429], [0.304, 2.96, 19.164], [0.334, 5.679, 22.878], [10.115, 3.996, 13.078], [8.764, 3.741, 15.884], [9.465, 7.913, 21.036], [0.333, 2.18, 22.88], [7.921, 3.576, 17.639], [4.368, 4.193, 21.019], [3.647, 6.51, 16.069], [0.665, 7.429, 24.69], [1.81, 9.178, 24.264], [9.722, 3.929, 23.166], [8.146, 9.163, 18.764], [8.355, 7.432, 24.64], [8.355, 0.43, 24.638], [4.265, 5.694, 18.914], [3.785, 7.356, 17.787], [4.473, 0.433, 23.162], [7.75, 9.002, 20.685], [5.584, 9.182, 22.874], [3.0, 9.067, 18.647], [8.306, 5.683, 22.68], [9.734, 3.424, 20.927], [7.12, 3.297, 13.473], [6.809, 0.363, 20.498], [3.601, 3.944, 16.811], [7.434, 7.682, 15.869], [2.466, 5.959, 13.957], [6.883, 5.384, 18.018], [5.37, 6.277, 14.924], [0.128, 9.186, 19.297], [9.214, 1.01, 14.982], [5.571, 8.189, 17.979], [1.814, 4.061, 20.17], [6.483, 10.14, 13.038], [4.252, 5.872, 11.456], [1.961, 6.381, 18.43], [8.968, 6.516, 14.816], [5.971, 9.178, 15.604], [2.287, 3.833, 14.66], [9.188, 5.737, 20.378], [2.936, 1.494, 14.194], [6.89, 5.802, 13.446], [5.286, 0.307, 18.495]]}, "structure_after_r2SCAN": {"cell_angstrom": [10.5, 10.5, 30.0], "elements": "Si Si O O Si O Si O O O O O Si O O O Si O O O O Si O O Si O O O O O Si O O O O O O Si O O Si O O O Si O O O O O O Si O Si O O O Si O Si Si O Si Si Si Si Si O Si O Si O O O O Hf O Hf O O Hf O O Hf Hf Hf O Hf Hf O Hf O O O O O O O O Hf Hf O O O Hf Hf O Hf O O O O O Hf O O Hf Hf O O O Hf O O O O O Hf O O O Hf Hf O O O O Hf Hf Hf O O O O Sr O Sr O Ag O Ag Sr Ag O O Ag O O Ag Ag O Sr Sr O Sr", "tags": "111011001010100101001111001110011000111011100111001000000111101000000110222122221111121121111222212122212212221121122211112111211122212211212121111111111111111111111", "positions_angstrom": [[9.267, 8.509, 11.423], [9.619, 3.543, 11.622], [9.399, 7.62, 10.073], [8.092, 8.083, 7.774], [0.146, 2.527, 9.059], [8.192, 7.971, 12.541], [3.524, 4.917, 7.8], [3.116, 3.634, 6.856], [1.919, 9.457, 10.411], [4.098, 6.416, 5.308], [4.07, 3.154, 11.356], [0.769, 2.7, 5.879], [1.695, 9.135, 12.026], [2.774, 8.664, 6.278], [2.64, 6.227, 7.441], [7.73, 1.551, 9.626], [5.498, 5.743, 5.94], [0.136, 3.549, 10.339], [1.29, 6.825, 5.352], [4.812, 10.078, 5.872], [4.23, 8.342, 10.179], [4.404, 4.533, 10.57], [0.187, 8.524, 12.146], [3.98, 0.42, 10.845], [6.309, 0.128, 6.066], [5.06, 5.32, 7.447], [4.541, 0.697, 15.904], [5.457, 7.977, 12.465], [3.364, 4.616, 9.35], [6.863, 2.955, 7.51], [2.055, 2.389, 6.835], [5.216, 1.987, 9.319], [2.738, 7.829, 12.315], [10.346, 6.828, 7.693], [1.585, 2.335, 8.393], [8.13, 5.674, 8.788], [1.994, 10.295, 13.008], [5.69, 1.849, 15.683], [6.082, 1.65, 11.929], [6.619, 6.899, 5.884], [8.891, 0.97, 10.554], [10.215, 1.073, 9.626], [6.904, 6.638, 10.832], [3.594, 10.123, 8.307], [2.75, 7.057, 6.047], [8.293, 4.407, 11.155], [5.946, 4.448, 10.038], [6.908, 1.234, 14.784], [6.418, 1.572, 5.307], [9.166, 7.465, 5.452], [5.012, 3.117, 14.946], [3.431, 10.082, 6.701], [10.021, 4.987, 5.942], [7.791, 7.989, 6.167], [2.642, 0.963, 6.337], [6.151, 4.342, 5.333], [6.517, 0.387, 7.651], [4.143, 7.505, 11.567], [8.666, 9.97, 11.052], [3.419, 9.747, 9.87], [4.884, 1.77, 10.908], [9.66, 3.036, 7.862], [7.343, 5.249, 10.144], [9.029, 7.041, 8.614], [10.364, 6.546, 6.082], [6.956, 3.012, 5.876], [6.589, 1.735, 8.537], [8.534, 3.008, 5.48], [9.867, 3.431, 6.287], [9.066, 1.997, 11.802], [6.843, 7.063, 12.39], [7.341, 9.453, 5.614], [5.539, 7.724, 24.588], [7.931, 9.473, 22.581], [2.731, 0.723, 24.536], [2.459, 6.053, 20.351], [5.21, 2.474, 22.777], [9.348, 0.72, 23.066], [5.538, 0.724, 24.588], [2.682, 9.475, 22.579], [7.224, 7.708, 17.712], [6.248, 2.359, 17.146], [1.429, 7.823, 20.608], [2.81, 2.548, 20.302], [0.18, 3.7, 15.083], [6.682, 9.473, 24.166], [3.716, 2.648, 18.65], [7.794, 2.162, 20.5], [4.097, 7.724, 23.062], [0.196, 5.917, 15.362], [2.828, 9.223, 20.536], [0.443, 1.767, 15.177], [6.707, 7.302, 20.056], [5.21, 5.973, 22.776], [2.681, 2.475, 22.579], [0.289, 0.72, 24.592], [2.681, 5.977, 22.579], [1.134, 1.68, 19.604], [7.979, 4.225, 24.54], [5.641, 5.57, 19.86], [1.434, 5.971, 24.166], [5.538, 4.225, 24.59], [-0.041, 9.472, 22.778], [9.287, 7.378, 17.925], [6.684, 5.973, 24.167], [1.434, 2.471, 24.166], [0.794, 3.942, 17.235], [6.683, 2.473, 24.167], [0.289, 4.222, 24.594], [2.73, 4.223, 24.535], [6.76, 3.932, 19.886], [4.014, 7.686, 20.877], [7.931, 2.475, 22.582], [0.096, 5.974, 17.3], [8.673, 2.312, 18.626], [2.731, 7.724, 24.538], [9.346, 7.721, 23.067], [4.098, 4.225, 23.062], [3.611, 0.669, 20.836], [9.034, 0.575, 20.912], [9.273, 4.819, 18.343], [-0.021, 3.226, 19.113], [-0.041, 5.972, 22.78], [10.023, 4.008, 13.079], [8.502, 3.897, 15.812], [9.145, 8.211, 20.929], [-0.042, 2.472, 22.782], [7.629, 3.827, 17.56], [4.023, 4.493, 20.915], [3.42, 6.776, 15.959], [0.29, 7.721, 24.591], [1.435, 9.47, 24.166], [9.347, 4.221, 23.067], [7.826, 9.446, 18.63], [7.98, 7.724, 24.541], [7.98, 0.722, 24.539], [3.964, 5.971, 18.809], [3.481, 7.625, 17.678], [4.098, 0.725, 23.064], [7.46, 9.317, 20.568], [5.209, 9.474, 22.776], [2.706, 9.34, 18.542], [7.931, 5.976, 22.582], [9.385, 3.716, 20.85], [7.05, 3.409, 13.484], [6.469, 0.65, 20.402], [3.394, 4.186, 16.745], [7.136, 7.884, 15.776], [2.285, 6.032, 13.908], [6.578, 5.64, 17.924], [5.174, 6.438, 14.85], [-0.208, 9.475, 19.109], [8.984, 1.121, 15.102], [5.27, 8.433, 17.869], [1.472, 4.339, 20.094], [6.357, 10.236, 13.004], [4.215, 5.883, 11.452], [1.664, 6.63, 18.314], [8.739, 6.689, 14.88], [5.612, 9.345, 15.48], [2.084, 3.917, 14.668], [8.886, 6.036, 20.283], [2.727, 1.578, 14.265], [6.764, 5.873, 13.439], [4.941, 0.55, 18.431]]}, "run_times": ["melt and quench of 2 cells with the learned potential PET-MAD, 64 runs (165 atoms): 2,866 to 7,043 s each on 4 vCPUs (AMD EPYC, Intel Xeon).", "r²SCAN relaxation, 124 runs (165 atoms): 115 to 1,288 s each on 16 vCPUs (AMD EPYC, Intel Xeon).", "HSE06 single point, 4 runs (165 atoms): 513 to 999 s each on 16 vCPUs (AMD EPYC, Intel Xeon)."]}